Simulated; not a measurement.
{"material": "amorphous SiO₂/largely crystalline HfO₂ with an oxide layer of 50% Be and 50% Ga", "family": "dipole layers between amorphous silica and largely crystalline hafnia", "design": {"dopant": "Be", "codopant": "Ga", "share": 50}, "added_cations_1e14_per_cm2": {"Be": 3.63, "Ga": 3.63}, "method": "Learned potentials made this structure. NEP89 quenched the two films, and PET-MAD relaxed them, and then, with every mass set to 25 u, melted the middle of the stack at 5000 K, held it at 3200 K for 4.5 ps, cooled it to 1400 K in 9 ps and then to 100 K, and relaxed it. r²SCAN at 500 eV (PAW, Γ point, dipole correction) then relaxed it for up to 12 steps, towards 0.12 eV/Å. Atoms tagged 0 stayed where the potentials put them, and those tagged 2 moved as one body. The undoped stacks' and crystalline oxides' values were calculated beforehand in the DFT code, with the same PAW files. A threshold shift is the vacuum step of a blank, which is the same stack with a layer of HfO₂, less this stack's.", "check_against_measurements": "This method missed its check: for six elements, differences between mean shifts were 0.32 V off, where 0.25 was allowed and predicting no change gives 0.44. That supports a large change's direction, and not its size. The other quantities are unchecked. No measured shift was compared for Be. No measured shift was compared for Ga.", "limits": "There is no silicon channel, gate metal or fixed charge, and the layer was put at the interface by hand. The potentials have no explicit long-range electrostatics. PET-MAD's energies favour large dipoles more than r²SCAN's do, so it probably exaggerates differences between layers. The slab's free faces can set its gap. The melt's height is fixed by an assumed volume for each oxide, which the added thickness mostly repeats.", "note": "This is one small glass. Its step scatters from glass to glass by 0.6 to 1.2 V, depending on the layer, so only the mean of many is a prediction. A state's shares are as the DFT code divides it among the atoms, and another division would give other shares.", "zero_of_the_shifts": "The blank only adds HfO₂ to HfO₂, which should shift nothing, yet its vacuum step lies 0.26 ± 0.05 V from that of the stack with no layer, for an unknown cause. So the zero of these shifts is unsure by about that much, and those from the blank were mostly more negative than the measured ones.", "threshold_shift_of_all_cells_V": {"mean": 0.03, "standard_error": 0.076, "cells": 126, "mean_from_the_stack_with_no_layer": 0.293}, "r2SCAN": {"vacuum_step_hafnia_less_silica_eV": -1.306, "slab_gap_eV": 3.621, "highest_filled_state_shares": {"O": 0.95, "Si": 0.0, "Hf": 0.05, "Be": 0.0, "Ga": 0.0}, "lowest_empty_state_shares": {"O": 0.5, "Si": 0.01, "Hf": 0.17, "Be": 0.02, "Ga": 0.3}, "threshold_shift_V": -0.265, "largest_force_left_eV_per_angstrom": 0.087, "dopants": {"Be": {"effective_coordination_number": 3.31, "oxygen_bond_angstrom": 1.612, "share_of_its_oxygens_on_Si": 0.38, "share_of_its_oxygens_on_Hf": 0.77}, "Ga": {"effective_coordination_number": 3.82, "oxygen_bond_angstrom": 1.871, "share_of_its_oxygens_on_Si": 0.08, "share_of_its_oxygens_on_Hf": 0.92}}, "Si_O_Si_bridges": 41, "oxygens_on_one_Si": 14, "O_O_bonds": 0}, "structure_from_the_learned_potentials": {"cell_angstrom": [10.5, 10.5, 28.0], "elements": "O Si Si O O Si Si O O Si O O O O O O Si Si O O O O O Si O O O O O Si O O Si Si Si O O O O O Si O Si O O Si O Si O O O O O O Si Si Si O Si O Si O O O O O Si Si Si O O O O O O O Hf O O Hf Hf O Hf O Hf O O Hf O O O Hf O O Hf O Hf O O Hf O O O O Hf O O O Hf Hf O O O Hf O Hf O Hf O O O Hf O Hf O Hf O O O Hf O O Hf O O Hf O Hf O O O Hf O O O Be O Ga O Be O O Be Ga Ga O O O Be O Ga O", "tags": "011101101001001000001100111100000101100011010011010001100011010011011000122121121211212112122221111211222212211222212111211221121211122122112122111111111111111111", "positions_angstrom": [[3.617, 1.126, 7.373], [0.608, 0.675, 15.482], [8.98, 10.352, 11.741], [8.228, 0.463, 10.403], [2.63, 7.328, 5.546], [7.035, 5.877, 11.601], [3.068, 1.838, 11.483], [6.095, 4.151, 5.783], [7.8, 6.692, 12.781], [1.507, 3.139, 6.169], [9.418, 0.23, 6.0], [1.847, 8.187, 10.019], [2.141, 4.634, 5.93], [0.182, 6.115, 5.992], [6.208, 2.831, 10.122], [10.441, 2.784, 5.837], [6.279, 2.517, 5.974], [1.749, 6.162, 6.322], [7.219, 9.412, 6.852], [8.988, 1.961, 7.923], [3.062, 0.312, 11.996], [9.338, 1.21, 12.597], [2.459, 2.173, 5.272], [8.832, 9.543, 6.953], [6.239, 4.577, 12.128], [4.492, 8.838, 11.002], [7.977, 9.371, 12.568], [1.468, 7.906, 12.759], [9.32, 8.074, 6.557], [2.61, 7.685, 8.642], [4.846, 8.746, 6.313], [6.202, 2.205, 7.572], [6.778, 5.261, 6.774], [7.599, 8.126, 13.528], [9.443, 6.507, 6.928], [10.488, 1.478, 9.968], [9.548, 3.601, 13.119], [1.699, 2.822, 7.764], [9.465, 6.393, 8.56], [7.808, 2.2, 5.522], [0.768, 8.129, 11.282], [5.863, 6.716, 10.909], [3.26, 8.761, 6.09], [10.308, 6.867, 10.999], [5.09, 1.649, 5.257], [9.194, 1.832, 6.298], [2.969, 1.696, 9.884], [4.233, 9.729, 12.354], [9.324, 9.931, 8.451], [8.138, 5.433, 10.547], [3.969, 6.852, 8.956], [2.619, 8.9, 7.567], [6.53, 4.688, 8.274], [0.526, 2.226, 14.97], [5.974, 3.036, 11.704], [3.077, 2.262, 8.4], [6.088, 8.315, 7.219], [6.265, 6.781, 6.729], [9.643, 5.752, 10.04], [1.791, 2.612, 12.064], [3.602, 1.123, 5.742], [4.376, 2.726, 11.983], [8.343, 5.433, 6.429], [1.749, 6.509, 7.93], [10.329, 9.476, 11.386], [0.515, 6.269, 14.803], [5.746, 3.326, 8.651], [9.24, 0.881, 9.156], [5.043, 7.692, 9.972], [5.972, 8.356, 8.852], [3.092, 10.142, 5.239], [4.138, 3.494, 8.5], [1.478, 6.315, 18.886], [0.279, 7.873, 20.737], [0.328, 9.624, 22.692], [8.542, 8.21, 14.868], [1.694, 9.622, 21.217], [5.475, 5.09, 14.724], [7.591, 2.463, 15.021], [6.942, 2.615, 21.236], [0.411, 8.034, 18.602], [5.531, 0.87, 20.747], [5.649, 1.207, 14.567], [4.204, 2.526, 14.854], [9.534, 4.366, 22.328], [8.842, 5.01, 15.36], [8.386, 9.62, 22.757], [5.593, 0.718, 18.602], [9.54, 9.734, 18.55], [8.054, 4.365, 20.949], [9.649, 0.123, 15.996], [6.942, 6.116, 21.235], [3.129, 9.62, 22.751], [8.388, 6.12, 22.757], [1.693, 2.621, 21.214], [4.245, 9.588, 18.47], [5.659, 7.931, 18.561], [6.604, 2.518, 19.15], [1.662, 4.37, 16.401], [6.946, 9.617, 21.231], [1.571, 9.74, 19.13], [1.967, 8.244, 17.292], [5.572, 2.616, 22.708], [5.527, 4.365, 20.749], [1.692, 6.122, 21.217], [2.808, 7.873, 20.933], [9.388, 2.247, 17.945], [8.057, 7.867, 20.944], [9.532, 7.868, 22.327], [5.601, 4.234, 18.595], [6.404, 6.063, 19.035], [5.528, 7.861, 20.748], [8.387, 2.615, 22.761], [9.534, 0.869, 22.326], [5.573, 6.114, 22.708], [2.592, 6.194, 17.111], [0.277, 4.371, 20.736], [4.71, 8.26, 15.369], [4.356, 2.089, 17.865], [1.32, 10.118, 14.542], [0.33, 2.622, 22.693], [10.473, 2.791, 11.435], [4.873, 10.24, 15.606], [4.275, 4.37, 22.329], [5.572, 9.618, 22.698], [0.368, 4.173, 14.618], [4.384, 7.135, 17.24], [2.811, 0.87, 20.931], [6.07, 8.095, 13.996], [4.276, 7.869, 22.329], [6.835, 3.918, 17.028], [6.83, 9.56, 19.097], [0.166, 0.971, 18.618], [2.807, 4.374, 20.933], [0.328, 6.12, 22.694], [2.572, 2.813, 17.39], [0.282, 0.875, 20.735], [4.277, 0.868, 22.328], [1.472, 0.981, 16.928], [1.606, 2.489, 19.042], [8.059, 0.868, 20.941], [8.314, 9.428, 16.949], [3.13, 2.621, 22.744], [3.13, 6.123, 22.748], [6.569, 8.341, 16.786], [8.401, 2.345, 13.373], [10.43, 4.362, 10.236], [3.95, 4.238, 14.232], [3.73, 4.594, 17.909], [2.005, 9.097, 13.675], [2.268, 4.834, 13.761], [7.01, 0.694, 17.028], [2.748, 9.313, 18.166], [9.435, 6.755, 15.556], [7.894, 2.343, 16.983], [5.43, 0.141, 12.921], [3.046, 6.898, 15.15], [9.489, 7.576, 17.215], [1.931, 6.491, 14.102], [6.885, 2.234, 12.754], [7.079, 4.377, 15.228], [3.588, 8.92, 13.615]]}, "structure_after_r2SCAN": {"cell_angstrom": [10.5, 10.5, 28.0], "elements": "O Si Si O O Si Si O O Si O O O O O O Si Si O O O O O Si O O O O O Si O O Si Si Si O O O O O Si O Si O O Si O Si O O O O O O Si Si Si O Si O Si O O O O O Si Si Si O O O O O O O Hf O O Hf Hf O Hf O Hf O O Hf O O O Hf O O Hf O Hf O O Hf O O O O Hf O O O Hf Hf O O O Hf O Hf O Hf O O O Hf O Hf O Hf O O O Hf O O Hf O O Hf O Hf O O O Hf O O O Be O Ga O Be O O Be Ga Ga O O O Be O Ga O", "tags": "011101101001001000001100111100000101100011010011010001100011010011011000122121121211212112122221111211222212211222212111211221121211122122112122111111111111111111", "positions_angstrom": [[3.617, 1.126, 7.373], [0.529, 0.55, 15.205], [8.971, 10.273, 11.668], [8.239, 0.487, 10.365], [2.63, 7.328, 5.546], [7.092, 5.765, 11.484], [3.095, 1.797, 11.479], [6.095, 4.151, 5.783], [7.847, 6.627, 12.626], [1.507, 3.139, 6.169], [9.418, 0.23, 6.0], [1.841, 8.155, 10.015], [2.141, 4.634, 5.93], [0.182, 6.115, 5.992], [6.133, 2.775, 10.108], [10.441, 2.784, 5.837], [6.279, 2.517, 5.974], [1.749, 6.162, 6.322], [7.219, 9.412, 6.852], [8.988, 1.961, 7.923], [3.188, 0.267, 11.919], [9.371, 1.077, 12.564], [2.459, 2.173, 5.272], [8.832, 9.543, 6.953], [6.312, 4.502, 12.092], [4.588, 8.743, 11.051], [7.885, 9.297, 12.376], [1.46, 7.716, 12.695], [9.32, 8.074, 6.557], [2.61, 7.685, 8.642], [4.846, 8.746, 6.313], [6.202, 2.205, 7.572], [6.778, 5.261, 6.774], [7.549, 8.054, 13.343], [9.443, 6.507, 6.928], [10.558, 1.376, 9.908], [9.494, 3.512, 12.936], [1.699, 2.822, 7.764], [9.465, 6.393, 8.56], [7.808, 2.2, 5.522], [0.74, 8.009, 11.237], [5.919, 6.572, 10.763], [3.26, 8.761, 6.09], [10.332, 6.715, 10.97], [5.09, 1.649, 5.257], [9.194, 1.832, 6.298], [3.008, 1.702, 9.885], [4.295, 9.668, 12.364], [9.324, 9.931, 8.451], [8.198, 5.242, 10.471], [3.969, 6.852, 8.956], [2.619, 8.9, 7.567], [6.53, 4.688, 8.274], [0.381, 2.105, 14.762], [5.987, 2.977, 11.694], [3.077, 2.262, 8.4], [6.088, 8.315, 7.219], [6.265, 6.781, 6.729], [9.689, 5.625, 9.973], [1.78, 2.486, 12.057], [3.602, 1.123, 5.742], [4.356, 2.752, 12.072], [8.343, 5.433, 6.429], [1.749, 6.509, 7.93], [10.294, 9.341, 11.344], [0.569, 6.174, 14.808], [5.746, 3.326, 8.651], [9.254, 0.876, 9.132], [5.076, 7.637, 9.956], [5.972, 8.356, 8.852], [3.092, 10.142, 5.239], [4.138, 3.494, 8.5], [1.48, 6.107, 18.536], [0.333, 7.622, 20.364], [0.381, 9.374, 22.319], [8.521, 8.152, 14.657], [1.747, 9.372, 20.844], [5.379, 4.784, 14.518], [7.609, 2.346, 14.867], [6.996, 2.365, 20.862], [0.405, 7.834, 18.262], [5.585, 0.62, 20.374], [5.564, 1.061, 14.746], [3.974, 2.36, 14.943], [9.588, 4.116, 21.954], [8.787, 4.93, 15.08], [8.44, 9.369, 22.384], [5.526, 0.432, 18.255], [9.559, 9.524, 18.324], [8.107, 4.115, 20.576], [9.651, -0.036, 15.876], [6.996, 5.866, 20.862], [3.183, 9.37, 22.378], [8.442, 5.869, 22.384], [1.747, 2.371, 20.841], [4.233, 9.317, 18.262], [5.672, 7.648, 18.234], [6.707, 2.242, 18.747], [1.605, 4.128, 16.146], [6.999, 9.367, 20.858], [1.6, 9.509, 18.773], [1.946, 8.042, 16.92], [5.626, 2.365, 22.334], [5.58, 4.115, 20.376], [1.746, 5.872, 20.844], [2.862, 7.622, 20.56], [9.401, 2.061, 17.722], [8.11, 7.617, 20.57], [9.586, 7.618, 21.954], [5.542, 3.966, 18.272], [6.4, 5.81, 18.695], [5.582, 7.611, 20.375], [8.441, 2.365, 22.387], [9.588, 0.619, 21.953], [5.627, 5.864, 22.335], [2.529, 5.959, 16.756], [0.33, 4.12, 20.362], [4.664, 8.07, 15.191], [4.42, 1.971, 17.686], [1.166, 10.032, 14.184], [0.383, 2.371, 22.32], [10.492, 2.695, 11.36], [4.691, 10.079, 15.658], [4.329, 4.119, 21.956], [5.625, 9.368, 22.325], [0.298, 4.064, 14.466], [4.321, 6.932, 16.999], [2.864, 0.62, 20.558], [6.009, 7.982, 13.766], [4.329, 7.618, 21.956], [6.838, 3.818, 16.776], [6.896, 9.345, 18.679], [0.216, 0.762, 18.247], [2.86, 4.124, 20.56], [0.382, 5.869, 22.32], [2.642, 2.581, 16.964], [0.335, 0.625, 20.362], [4.33, 0.618, 21.954], [1.52, 0.776, 16.56], [1.688, 2.222, 18.666], [8.113, 0.618, 20.567], [8.27, 9.254, 16.777], [3.184, 2.37, 22.371], [3.184, 5.872, 22.375], [6.519, 8.128, 16.464], [8.378, 2.201, 13.273], [10.512, 4.251, 10.118], [3.83, 3.995, 13.979], [3.722, 4.397, 17.508], [1.963, 8.956, 13.547], [2.152, 4.693, 13.532], [6.895, 0.562, 16.595], [2.757, 9.059, 17.832], [9.383, 6.656, 15.31], [7.843, 2.22, 16.888], [5.444, 0.056, 13.07], [3.105, 6.682, 14.84], [9.37, 7.405, 16.994], [1.9, 6.355, 13.867], [6.921, 2.098, 12.606], [7.051, 4.204, 14.964], [3.531, 8.865, 13.549]]}, "run_times": ["melt and quench of 2 cells with the learned potential PET-MAD, 64 runs (162 atoms): 2,162 to 5,181 s each on 4 vCPUs (AMD EPYC, Intel Xeon).", "r²SCAN relaxation, 127 runs (162 atoms): 99 to 544 s each on 16 vCPUs (AMD EPYC, Intel Xeon).", "HSE06 single point, 4 runs (162 atoms): 390 to 727 s each on 16 vCPUs (AMD EPYC, Intel Xeon)."]}